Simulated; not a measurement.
{"formula": "K2Cu2GeS4", "space_group": "P2/c", "property": "dielectric response", "method": {"name": "r²SCAN perturbation theory, at 0 K", "program": "dft", "known_error": "In our tests against measurements, in r²SCAN, electronic permittivities over 5, in transition metals' compounds, were typically 16% too high (12 crystals), and static ones under 20 in those compounds were 13% off (10, mostly measured at room temperature)."}, "notes": ["Our six compounds of Cu had electronic permittivities 15 to 38% too high.", "The indices and the reflectance, at normal incidence, hold well below the gap and above the vibrations, and the polarisability is by Clausius and Mossotti's relation. A single permittivity is a mean over directions, and the single index and the reflectance follow from the mean electronic permittivity. The principal indices are listed lowest first, and the birefringence is their spread.", "Tensors have x along a and y in the plane of a and b, and a Born tensor is that of the atom at its site's listed position, with a row for each direction of the field. An element's sites are numbered in the structure's order.", "The listed frequencies are harmonic, at Γ and transverse, with each degenerate set given once. Stability away from Γ wasn't calculated.", "The remaining notes are on the crystal's structure and ground state.", "r²SCAN puts Cu's and Ag's filled d levels too high, so such a compound's gap is typically 0.6 to 1.1 eV too narrow, and can close."], "caution": "Some of these results are doubtful; see the notes after them.", "values": {"static_permittivity": 10.9, "electronic_permittivity": 5.2, "ionic_permittivity": 5.66, "refractive_index": 2.28, "principal_refractive_indices": [2.068, 2.316, 2.444], "birefringence": 0.376, "reflectance_below_the_gap": 0.152, "electronic_polarisability_Å3_per_formula_unit": 27.0, "static_permittivity_tensor": [[10.4, 0, -1.2], [0, 9.78, 0], [-1.2, 0, 12.5]], "electronic_permittivity_tensor": [[4.53, 0, -0.61], [0, 5.36, 0], [-0.61, 0, 5.72]], "born_charges_e": [{"site": "K1", "mean": 1.34, "tensor": [[1.63, 0.02, 0.14], [0.13, 1.15, -0.15], [0.15, -0.01, 1.23]]}, {"site": "K2", "mean": 1.33, "tensor": [[1.56, 0, 0.21], [0, 1.16, 0], [0.2, 0, 1.27]]}, {"site": "Cu", "mean": 0.66, "tensor": [[0.46, -0.05, -0.24], [0.16, 0.61, 0.03], [-0.23, -0.04, 0.92]]}, {"site": "Ge", "mean": 2.69, "tensor": [[1.96, 0, -0.91], [0, 2.41, 0], [-0.94, 0, 3.71]]}, {"site": "S1", "mean": -1.68, "tensor": [[-1.73, -0.44, 0.34], [-0.63, -1.49, -0.03], [0.58, 0.2, -1.81]]}, {"site": "S2", "mean": -1.67, "tensor": [[-1.3, 0.16, 0.18], [0.5, -1.48, 0.39], [-0.05, 0.4, -2.21]]}], "infrared_active_frequencies_cm-1": [49, 52, 70, 75, 77, 82, 93, 94, 103, 105, 107, 122, 126, 132, 133, 151, 182, 188, 195, 226, 236, 256, 268, 341, 364, 366, 375], "permittivity_that_each_adds": [0.16, 0.38, 0.28, 0.37, 0.13, 0.19, 0.2, 0.15, 0.07, 0.37, 0.28, 0.18, 0.74, 0.47, 0.01, 0.14, 0.2, 0.59, 0.0, 0.07, 0.03, 0.09, 0.0, 0.0, 0.18, 0.29, 0.09], "other_optical_frequencies_cm-1": [53, 59, 74, 79, 87, 94, 99, 108, 109, 118, 133, 134, 156, 179, 196, 208, 265, 265, 285, 288, 344, 355, 365, 394], "highest_polar_longitudinal_frequency_cm-1": 397}, "structure": {"cell": {"a": 7.082, "b": 5.337, "c": 11.118, "beta": 112.91}, "sites": [["K", "2a", 0, 0, 0], ["K", "2e", 0, 0.4742, 0.25], ["Cu", "4g", 0.5009, 0.2474, 0.028], ["Ge", "2f", 0.5, 0.7472, 0.25], ["S", "4g", 0.2955, 0.0313, 0.821], ["S", "4g", 0.2967, 0.4749, 0.5775]], "relaxed_in": "r²SCAN", "starting_structure": "a calculated one from the Open Quantum Materials Database"}, "ground_state": {"method": "r²SCAN", "program": "dft", "energy_above_hull_meV_per_atom": 8, "magnetic_order": "none"}, "notes_on_the_results": {"notes": ["The k-mesh may be coarse for the vibrations. It wasn't refined further, since a small error in their forces would change the static permittivity by under 4%.", "Of the 5.66 that the ions add to the mean permittivity, 0.74 comes from the vibration at 126 cm⁻¹ (kinetic energy 68% K and 21% S), 0.59 from that at 188 cm⁻¹ (63% S and 34% Ge) and 0.47 from that at 132 cm⁻¹ (50% S, 24% Cu and 20% K). The lowest vibration that adds 0.1 or more is at 49 cm⁻¹ (80% Cu and 11% K), and adds 0.16. The polar vibrations' mean frequency, weighted by what each adds and taken over inverse squares, is 96 cm⁻¹.", "The lowest optical vibration's kinetic energy is 80% Cu and 11% K, and the highest one's 66% S and 34% Ge.", "The structure's symmetry forbids piezoelectricity."]}, "run_times": {"this_property": ["r²SCAN DFPT Γ-point phonons, permittivity and Born charges with their ground state (18 atoms, 36 k-points, further k-points of its own for the field's response): 84 s on 16 vCPUs (AMD EPYC)."]}}